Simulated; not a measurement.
{"formula": "Y2ZrFe9", "space_group": "R-3m", "property": "magnetocrystalline anisotropy and orbital moments", "method": {"name": "r²SCAN with spin–orbit coupling, in the projected form, by second variation, summed by tetrahedra, without the spins' canting", "program": "dft", "known_error": "On 20 ferromagnetic metals in our tests, given their measured structures and orders, it had the measured easy direction for 16 and the anisotropy constant within a factor of two for 10, but another order can reverse its sign. r²SCAN has no unique form for spins that can tilt. On 60 random magnets with small cells, in the DFT code but with smearing, older PAW data and coarser k-meshes, the spin–orbit part in its multicollinear form, which we trust less, differed from the projected form's by a median of 21%, and had the other sign for 6."}, "notes": ["The anisotropy is for 0 K, and includes the dipolar energy. We haven't tested the orbital moments against measurements.", "An element's sites are numbered as they come in the structure.", "The remaining notes are on the crystal's structure and ground state.", "r²SCAN puts the magnetic metals Cr, Fe and Co too low in energy beside many of their compounds, so one that has been made can seem unstable, most of all where that element is among its competing phases.", "r²SCAN can give a metal moments that are too large, or that the real one lacks, and can choose the wrong order."], "structure": {"cell": {"a": 5.093, "c": 24.447}, "sites": [["Y", "6c", 0, 0, 0.1415], ["Zr", "3a", 0, 0, 0], ["Fe", "3b", 0, 0, 0.5], ["Fe", "6c", 0, 0, 0.3326], ["Fe", "18h", 0.1659, 0.8341, 0.4133]], "relaxed_in": "r²SCAN", "starting_structure": "a calculated one from the Alexandria database"}, "values": {"anisotropy_constant_MJ_per_m3": -0.58, "anisotropy_energy_meV_per_magnetic_atom": -0.073, "easy_plane_at_right_angles_to": "c", "direction_is_clear_of_the_k_point_error": true, "field_that_turns_it_out_of_the_plane_T": 1.2, "spin_magnetisation_T": 1.21, "orbital_moments_μB": {"spins along c": {"Y": -0.006, "Zr": -0.027, "Fe1": 0.043, "Fe2": 0.04, "Fe3": 0.044}, "spins along a": {"Y": -0.007, "Zr": -0.025, "Fe1": 0.047, "Fe2": 0.043, "Fe3": 0.045}}}, "ground_state": {"method": "r²SCAN", "program": "dft", "energy_above_hull_meV_per_atom": 77, "magnetic_order": "ferrimagnetic"}, "notes_on_the_results": {"notes": ["Spin–orbit coupling is added to the collinear state by second variation. In r²SCAN the spin moments within atomic spheres are Y −0.49, Zr −0.79, Fe1 2.54, Fe2 2.65, Fe3 2.65 μB. The magnetic atoms are taken to be those of Fe1, Fe2 and Fe3.", "The spins lie in the plane at right angles to c. Along c they cost 0.073 meV per magnetic atom more, so K = −0.58 MJ/m³, to within about 0.01 from the k-points and how they are summed.", "In meV per magnetic atom, the energy along a less that along c is made of −0.092 from spin–orbit coupling in second variation with smearing, +0.000 from removing the smearing and +0.019 from the dipolar fields between the atoms (without a sample's shape). Half the change in each element's spin–orbit energy is Y −0.003, Zr −0.009, Fe −0.081. That splits what two elements cause together equally between them, and would add up to the first part if second order were exact.", "Orbital moments are means over a site's atoms, projected on orthogonalised (Löwdin) atomic orbitals, in second variation, and positive where parallel to the atom's spin.", "As a magnet it has no easy axis, and so no magnetic hardness.", "The dipolar part is summed over the spin density of the run without spin–orbit coupling. It leaves out each atom's field on itself, taking an atom to be all the points that lie nearest to it. With touching spheres as the atoms, it would be +0.020 meV per magnetic atom, in place of +0.019.", "In its projected form, r²SCAN sees the spin density only along the direction that is being tested, so a tilt of the spins away from that direction has no exchange field. Symmetry lets the spins cant when they lie along some of these directions. The projected form leaves out the energy of that canting, which can exceed the whole anisotropy, and reverse its sign.", "The finest k-mesh has 2,048 points. The directions' energies are summed on it by tetrahedra, which have no smearing but converge more slowly with the k-mesh. The density, the spin and orbital moments and the elements' shares have a Gaussian smearing of 0.1 eV. The PAW data and the cutoff, of 561 eV, are the defaults of the DFT code."]}, "run_times": {"this_property": ["r²SCAN single point (12 atoms, 256 k-points, spin-polarised): 66 s on 4 vCPUs (Intel Xeon).", "NumPy and SciPy, dipolar sum over the spin density: 15 s on 4 vCPUs (Intel Xeon).", "r²SCAN single point with force-theorem magnetic anisotropy, continued from the converged state (12 atoms, 256 k-points, 2,048-point k-mesh for the non-self-consistent bands, spin-polarised): 12 min on 4 vCPUs (Intel Xeon).", "Together these used 53 vCPU-minutes."]}}